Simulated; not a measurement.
{"formula": "HfTi4Cu", "space_group": "P4/mmm", "property": "orbital make-up of the electronic states", "method": {"name": "r²SCAN, with Löwdin's projections of the states", "program": "our DFT code", "known_error": "In our tests on 61 crystals, our DFT code and VASP agreed within 0.05 eV on a centre and 1 point on a share nine times in ten, but another choice of orbitals often changes a share by 10 to 60% of itself, and typically moves a centre by 0.1 eV, or by 0.3 for an early metal's d and 0.7 for a metal's p."}, "notes": ["Our DFT code projects the states on free atoms' orbitals, made orthogonal by Löwdin's method, and our own script averages over energy, so counts and shares are approximate.", "A shell's centre is the mean energy of the middle 80% of its filled states, over all its element's atoms, and its marks are the means around their 10% and 90% points. Its count includes its share of the bonds, so a formally empty shell has one too.", "Energies are from the Fermi level, and states are counted down to −12 eV, or −17 for Hf 5d and Ti 3d. A shell may have gaps between its marks, so its centre is a mean and needn't be a level. Weight in a distant band can pull a mark far out, and the centre too.", "Densities of states are of both spins, and are converged to about 5%, except beside narrow peaks and in dips. Those at the Fermi level are averaged over about 0.1 eV, so beside a steep edge they take in its tail.", "The rest of the states lies in shells that aren't named, such as most elements' outer s, or in no orbital, as between the atoms. Most metals' empty p shells aren't projected on, so their neighbours' counts and shares take in part of that weight.", "These states are calculated without spin–orbit coupling, which would split Hf 5d."], "values": {"filled_shells": {"Hf 5d": {"electrons_per_atom": 3.3, "centre_eV": -1.55, "lower_mark_eV": -3.1, "upper_mark_eV": -0.3}, "Ti 3d": {"electrons_per_atom": 2.9, "centre_eV": -1.33, "lower_mark_eV": -3.2, "upper_mark_eV": -0.4}, "Cu 3d": {"electrons_per_atom": 9.7, "centre_eV": -3.6, "lower_mark_eV": -4.2, "upper_mark_eV": -2.6}}, "states_at_the_fermi_level_per_eV_per_atom": 0.95, "mean_states_per_eV_per_atom_in_ranges_from_the_fermi_level": {"−1.5 to 0 eV": 1.18, "−0.3 to 0 eV": 0.82, "0 to 0.3 eV": 1.3, "0 to 1.5 eV": 1.48}, "shares_at_the_fermi_level_percent": {"Ti 3d": 58, "Hf 5d": 21, "Cu 3d": 2, "the rest": 20}, "states_at_the_fermi_level_per_eV_per_atom_of_its_element": {"Hf 5d": 1.18, "Ti 3d": 0.83, "Cu 3d": 0.087}}, "structure": {"cell": {"a": 2.938, "c": 11.88}, "sites": [["Hf", "1a", 0, 0, 0], ["Ti", "2g", 0, 0, 0.356], ["Ti", "2h", 0.5, 0.5, 0.1932], ["Cu", "1d", 0.5, 0.5, 0.5]], "relaxed_in": "r²SCAN", "starting_structure": "a calculated one from the Alexandria database"}, "ground_state": {"method": "r²SCAN", "program": "our DFT code", "energy_above_hull_meV_per_atom": 73, "magnetic_order": "none"}, "notes_on_the_results": {"notes": ["Within 1.5 eV of the Fermi level the density of states, per eV and atom and averaged over about 0.1 eV, is highest (2.28) at +1.30 eV. Within 1.5 eV of the Fermi level it is lowest (0.82) at −0.15 eV."]}, "run_times": {"this_property": ["Our DFT code, r²SCAN single point with density of states (6 atoms, 432 k-points, 2,904-point k-mesh for the density of states): 38 s on 4 vCPUs (AMD EPYC)."]}}